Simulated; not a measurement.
{"formula": "Yb3Zn11", "space_group": "Immm", "property": "electric field gradients and quadrupole couplings", "method": {"name": "r²SCAN", "program": "dft", "known_error": "In our tests on 74 crystals, 83 quadrupole couplings of various elements lay typically 10% from the measured ones, and within 25% four times in five, though small ones can be far off."}, "notes": ["The gradients are for atoms at rest. Vzz is the tensor's principal value of largest size. A coupling is the size of eQVzz/h, for the isotope's tabulated quadrupole moment Q (Stone, IAEA, INDC(NDS)-0833, 2021). A site's number counts its element's sites in the structure's order.", "Spin–orbit coupling is left out, which can move the gradients at and beside Yb. In our tests it moved some heavy elements' by next to nothing, and Bi's in Bi₂Se₃ by over half.", "The remaining notes are on the crystal's structure and ground state.", "r²SCAN binds trivalent Yb too weakly, by about 0.6 eV for each Yb atom beyond its usual error, and divalent YbCl₂ by 0.4, in our tests against measurement. It also puts Yb's filled 4f levels too high, which narrows the gap of a compound of divalent Yb or closes it."], "caution": "Some of these results are doubtful; see the notes after them.", "values": {"sites": {"Yb1": {"Vzz_1e21_V_per_m2": null}, "Yb2": {"Vzz_1e21_V_per_m2": null}, "Zn1": {"Vzz_1e21_V_per_m2": -2.44, "asymmetry": 0.54, "Vzz_axis": "along c", "isotope": "67Zn", "quadrupole_coupling_size_MHz": 7.21, "highest_NQR_line_MHz": 2.06}, "Zn2": {"Vzz_1e21_V_per_m2": -2.73, "asymmetry": 0.74, "Vzz_axis": "along c", "isotope": "67Zn", "quadrupole_coupling_size_MHz": 8.04, "highest_NQR_line_MHz": 2.22}, "Zn3": {"Vzz_1e21_V_per_m2": 3.5, "asymmetry": 0.6, "Vzz_axis": "at 77° to its shortest bond (to Zn)", "isotope": "67Zn", "quadrupole_coupling_size_MHz": 10.3, "highest_NQR_line_MHz": 2.92}, "Zn4": {"Vzz_1e21_V_per_m2": 3.73, "asymmetry": 0.58, "Vzz_axis": "towards a neighbouring Zn", "isotope": "67Zn", "quadrupole_coupling_size_MHz": 11.0, "highest_NQR_line_MHz": 3.11}}}, "structure": {"cell": {"a": 4.348, "b": 8.72, "c": 12.874}, "sites": [["Yb", "2a", 0, 0, 0], ["Yb", "4i", 0, 0, 0.2939], ["Zn", "2d", 0.5, 0, 0.5], ["Zn", "4h", 0, 0.1813, 0.5], ["Zn", "8l", 0, 0.286, 0.1364], ["Zn", "8l", 0, 0.3569, 0.3389]], "relaxed_in": "r²SCAN", "starting_structure": "a calculated one from the Materials Project"}, "ground_state": {"method": "r²SCAN", "program": "dft", "energy_above_hull_meV_per_atom": 0, "magnetic_order": "none"}, "notes_on_the_results": {"notes": ["In 10²¹ V/m², Vzz comes out as −14.1 (asymmetry 0.05) at Yb1 and +4.56 (asymmetry 0.72) at Yb2. That isn't given as a value, since the f shell may be partly filled, and this calculation can't be relied on for which of its orbitals are filled.", "The remaining notes are on the crystal's structure and ground state.", "Spin–orbit coupling takes the ground state's density of states at the Fermi level from 0.56 to 1.16 per eV per atom. So large a change may come from a sharp peak, and is then unreliable."]}, "run_times": {"this_property": ["r²SCAN single point with electric field gradients, 2 runs (14 atoms): 27 s (400 k-points) and 40 s (768 k-points) on 16 vCPUs (AMD EPYC)."]}}